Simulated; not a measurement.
{"formula": "Cs2AcIO6", "space_group": "R-3m", "property": "spin–orbit splittings at the band edges", "method": {"name": "r²SCAN with spin–orbit coupling", "program": "dft", "known_error": "In our tests on 11 semiconductors with no atom heavier than tellurium, r²SCAN's split-off energies were typically 5% under the measured ones (in Carrier and Wei, arXiv:cond-mat/0403409), while its gaps are usually too narrow, and its spin splittings have had only one test against measurement (Sakano et al., arXiv:1205.3005)."}, "notes": ["The bands, and so the gap, were made self-consistent with spin–orbit coupling, with no atom moved.", "The crystal has an inversion, which with time reversal keeps every level twofold, so no band's spins are split.", "The remaining notes are on the crystal's structure and ground state.", "The gap in r²SCAN is typically 20 to 30% too narrow, by our tests."], "caution": "The crystal's structure or ground state is in some doubt; see the notes after the results.", "structure": {"cell": {"a": 6.579, "c": 31.125}, "sites": [["Cs", "6c", 0, 0, 0.1323], ["Cs", "6c", 0, 0, 0.2641], ["Ac", "6c", 0, 0, 0.3962], ["I", "3a", 0, 0, 0], ["I", "3b", 0, 0, 0.5], ["O", "18h", 0.1328, 0.8672, 0.4632], ["O", "18h", 0.136, 0.864, 0.0348]], "relaxed_in": "r²SCAN", "starting_structure": "a calculated one from the Alexandria database"}, "values": {"r²SCAN_gap_without_the_coupling_eV": 2.97, "r²SCAN_gap_with_the_coupling_eV": 2.99, "valence_top_at": "Γ", "conduction_bottom_at": "Γ", "valence_spin_splitting_meV": 0, "valence_spin_splitting_coefficient_α_eV_Å": 0, "conduction_spin_splitting_meV": 0, "conduction_spin_splitting_coefficient_α_eV_Å": 0}, "ground_state": {"method": "r²SCAN", "program": "dft", "energy_above_hull_meV_per_atom": 28, "magnetic_order": "none"}, "notes_on_the_results": {"notes": ["Without the coupling, neither edge is a threefold level that lies clear of the other bands, so no split-off energy is given.", "The remaining notes are on the crystal's structure and ground state.", "The crystal lies 28 meV per atom above another structure of this formula, one from our own calculations in space group Fm-3m."]}, "run_times": {"this_property": ["r²SCAN+SOC single point with band energies (20 atoms, 36 k-points, with a search for the band edges over many further k-points): 4.6 min on 16 vCPUs (Intel Xeon)."]}}